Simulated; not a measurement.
{"formula": "Co3Ni2Ir4", "space_group": "C2/m", "property": "Bader charges", "method": {"name": "r²SCAN, with Bader's analysis of the density", "program": "our DFT code", "known_error": "In our tests on over 100 crystals, our DFT code's and VASP's mean charges of an element differed by 0.01 e in the median, and by about 0.3 e at most, in perchlorates, where our DFT code's match a calculation with all the electrons."}, "notes": ["Sites are numbered by element in the order of the structure's list, and are given only where an element's atoms differ by 0.05 e or more.", "A Bader charge is not an oxidation state: in a salt it's usually smaller, and in an alloy it also counts how the atoms share the space.", "Our own script averages the atoms' charges, and gives any maximum of the density on a bond between two like atoms of a non-metal or metalloid to those atoms.", "Electrons between the atoms, as in an electride, count as an atom's unless the density has a maximum there.", "The values leave out spin–orbit coupling.", "The remaining notes are on the crystal's structure and ground state.", "r²SCAN puts the magnetic metals Cr, Fe and Co too low in energy beside many of their compounds, so one that has been made can seem unstable, most of all where that element is among its competing phases.", "r²SCAN can give a metal moments that are too large, or that the real one lacks, and can choose the wrong order."], "structure": {"cell": {"a": 13.537, "b": 2.653, "c": 6.97, "beta": 115.47}, "sites": [["Co", "2a", 0, 0, 0], ["Co", "4i", 0.1482, 0, 0.671], ["Ni", "4i", 0.3323, 0, 0.0065], ["Ir", "4i", 0.1875, 0, 0.3247], ["Ir", "4i", 0.4825, 0, 0.6698]], "relaxed_in": "r²SCAN", "starting_structure": "a calculated one from the Alexandria database"}, "values": {"mean_charges_e": {"Co": 0.42, "Ni": 0.11, "Ir": -0.37}, "charges_of_unlike_sites_e": {"Ir1": -0.34, "Ir2": -0.4}, "mean_basin_volumes_Å3": {"Co": 9.9, "Ni": 10.9, "Ir": 15.4}}, "ground_state": {"method": "r²SCAN", "program": "our DFT code", "energy_above_hull_meV_per_atom": 66, "magnetic_order": "ferromagnetic"}, "run_times": {"this_property": ["Our DFT code, r²SCAN single point with Bader charges (9 atoms, 800 k-points, spin-polarised): 50 s on 16 vCPUs (AMD EPYC)."]}}